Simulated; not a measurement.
{"formula": "LiSn", "space_group": "I4_1/amd", "property": "optical response and colour of a metal", "method": {"name": "r²SCAN", "program": "dft", "known_error": "In our tests on 21 metals, its reflectance near 633 nm missed the measured one by 4 percentage points in the median, but by 19 to 28 in copper, TiN and AuAl₂, and in an earlier test by 38 in VN."}, "notes": ["The spectrum is that of independent particles, without local fields or spin–orbit coupling. The free electrons' damping isn't calculated, but taken as 0.1 eV. The transitions between bands are smeared by 0.1 eV, and their lifetimes, which would smooth peaks and dips, are left out.", "A reflectance is a flat surface's at normal incidence, and the colour is that of its mirror reflection in daylight. They and ε are means over polarisations. The film is free-standing and has that mean ε, and the sunlight is AM1.5G. The sphere is far smaller than the wavelength, and a value for a range is a mean over photon energy. The dip is the lowest clear local minimum from 390 to 750 nm, and its place is only rough.", "The lowest plasmon is taken as the first energy at which ε₁ rises through zero with an ε₂ under 2, or under 5 if that zero is sharp. The strongest peak of energy loss can lie far higher. Over 8 eV ε₁ often grazes zero, so the plasmon can be many eV wide, and another zero could have counted. Its energy hasn't been tested against measurement."], "values": {"unscreened_plasma_energy_of_free_electrons_eV": 4.84, "polarisation_of_plasmon_and_onset": "none, as they are those of the mean ε", "lowest_plasmon_eV": 13.1, "interband_onset_eV": null, "reflectance_percent": {"450 nm": 66, "550 nm": 61, "633 nm": 58, "650 nm": 58}, "permittivity_at_633_nm": {"ε1": -5.0, "ε2": 28}, "dip_in_reflectance": {"wavelength_nm": 680, "reflectance_percent": 57}, "interband_ε2": {"0.5 eV": 66, "0.75 eV": 43, "1 eV": 32, "1.25 eV": 26, "1.5 eV": 27, "2 eV": 27, "3 eV": 13, "5 eV": 4.7}, "plasmonic_quality_−ε1/ε2_at_633_nm": 0.18, "colour_CIELAB": {"L*": 82, "a*": -1, "b*": -4, "C*": 4}, "sunlight_absorbed_by_an_opaque_piece_percent": 35, "daylight_through_a_10_nm_film_percent": 16, "width_of_hyperbolic_range_eV": 0.0, "absorption_of_a_small_sphere_in_water_um2_per_um3": {"400 to 700 nm": 12, "700 to 1350 nm": 5.6}, "mean_interband_ε2_from_800_to_2500_nm": 36}, "structure": {"origin_choice": 2, "cell": {"a": 4.436, "c": 25.726}, "sites": [["Li", "4a", 0, 0.75, 0.125], ["Li", "8e", 0, 0.25, 0.0374], ["Sn", "4b", 0, 0.25, 0.375], ["Sn", "8e", 0, 0.25, 0.204]], "relaxed_in": "r²SCAN", "starting_structure": "a calculated one from the Materials Project"}, "ground_state": {"method": "r²SCAN", "program": "dft", "energy_above_hull_meV_per_atom": 0, "magnetic_order": "none"}, "notes_on_the_results": {"notes": ["The free electrons' plasma energy is 4.84 eV (4.8 across c and 4.9 along c). With the transitions between bands, the lowest plasmon lies at 13.10 eV, where the mean ε₁ rises through zero and ε₂, with the free electrons' part, is 0.17.", "The mean ε₂ of the transitions between bands is already over 1 at 0.3 eV, the lowest energy that is looked at, so no onset is given. A clear window, in which it stays under 1 just above the plasmon, is looked for only where the plasmon lies under 5 eV.", "At 633 nm, by axis, ε is 1.5 + 18i across c and −18 + 48i along c. Depending on the polarisation, it reflects 51% across c and 73% along c, a contrast of 22 points.", "The absorption of a small sphere of it in water has no strong, clear peak between 0.5 and 5 eV, but rises to 106 μm² per μm³ by 5 eV. The sphere's plasmon needs ε₁ near −3.5 and a small ε₂.", "From 0.98 eV to 1.63 eV, ε₁ is negative for one polarisation and positive for another, and that is the widest of several such stretches. But to count as hyperbolic it has to be larger in size than ε₂ in both, and no such range is 0.05 eV wide. Within that stretch it comes nearest at 1.12 eV, where ε is −23 + 26i across c and 12 + 41i along c."]}, "run_times": {"this_property": ["r²SCAN single point with independent-particle optics (12 atoms, 256 k-points, 73 empty bands): 29 min on 4 vCPUs (AMD EPYC)."]}}